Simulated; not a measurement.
{"formula": "Sr2Pd4Sn3Si", "space_group": "P-4m2", "property": "Bader charges", "method": {"name": "r²SCAN, with Bader's analysis of the density", "program": "our DFT code", "known_error": "In our tests on over 100 crystals, our DFT code's and VASP's mean charges of an element differed by 0.01 e in the median, and by about 0.3 e at most, in perchlorates, where our DFT code's match a calculation with all the electrons."}, "notes": ["Sites are numbered by element in the order of the structure's list, and are given only where an element's atoms differ by 0.05 e or more.", "A Bader charge is not an oxidation state: in a salt it's usually smaller, and in an alloy it also counts how the atoms share the space.", "Our own script averages the atoms' charges, and gives any maximum of the density on a bond between two like atoms of a non-metal or metalloid to those atoms.", "Electrons between the atoms, as in an electride, count as an atom's unless the density has a maximum there.", "The values leave out spin–orbit coupling."], "structure": {"cell": {"a": 4.56, "c": 10.67}, "sites": [["Sr", "2g", 0, 0.5, 0.2544], ["Pd", "1a", 0, 0, 0], ["Pd", "1b", 0.5, 0.5, 0], ["Pd", "2g", 0, 0.5, 0.6179], ["Sn", "1c", 0.5, 0.5, 0.5], ["Sn", "2g", 0, 0.5, 0.872], ["Si", "1d", 0, 0, 0.5]], "relaxed_in": "r²SCAN", "starting_structure": "a calculated one from the Alexandria database"}, "values": {"mean_charges_e": {"Sr": 1.42, "Pd": -0.87, "Sn": 0.21, "Si": -0.01}, "charges_of_unlike_sites_e": {"Pd1": -0.75, "Pd2": -0.75, "Pd3": -0.98, "Sn1": 0.32, "Sn2": 0.16}, "mean_basin_volumes_Å3": {"Sr": 19.2, "Pd": 23.4, "Sn": 23.4, "Si": 20.0}}, "ground_state": {"method": "r²SCAN", "program": "our DFT code", "energy_above_hull_meV_per_atom": 57, "magnetic_order": "none"}, "run_times": {"this_property": ["Our DFT code, r²SCAN single point with Bader charges (10 atoms, 384 k-points): 43 s on 4 vCPUs (AMD EPYC)."]}}